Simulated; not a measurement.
{"formula": "ScSiSe3", "space_group": "R-3", "property": "doping limits", "method": {"name": "r²SCAN+rVV10 supercells of the charged native defects, at one k-point, corrected for their size, and set against HSE06's band edges", "program": "VASP 6.6.1, with our DFT code for the band edges and the permittivity, and pydefect 0.10.1 for the correction", "known_error": "Where two crystals' limits differed by 0.75 eV or more, the one with the lower value had reached the higher measured carrier density in 26 of 26 p-type pairs, mostly against three oxides, and 36 of 47 n-type ones, and in wide gaps the limits can be too hopeful by 0.7 eV or more."}, "notes": ["The limits are from vacancies of Sc, Si and Se; the vacancy of a whole Si₂Se₆ group; interstitial Sc, Si and Se; the antisites Sc on Si, Sc on Se, Si on Sc, Si on Se, Se on Sc and Se on Si. Net charges are in brackets, with any spin. The elements' usual charges are no guide here, so each is taken with its electrons paired at growing charges of both signs, up to one that is too great for it, and beyond 4 only as far as its ions' full charges lead. One that involves only Sc keeps its usual charge, though. Unpaired electrons are tried where one of those states has a level for them. A listed state needn't be the defect's stable one anywhere in the gap, and at a high charge may include carriers that the host traps beside it. A defect that rebuilds its bonds in a way that wasn't calculated may cost less, which would make a limit too hopeful. No group was calculated as an interstitial. The supercell has 50 atoms, and its images lie 10.0 Å apart. There, at one mean-value k-point, away from Γ, VASP relaxed 147 defect structures with PBEsol, and then, with r²SCAN+rVV10, each defect's best at each charge that it held. A relaxation stops, often at its first step in the second functional, once it is predicted to gain under 4 meV more in the first or 8 meV in the second, and that gain is counted. One that runs out of steps may have up to 50 meV left. The size correction (after Kumagai and Oba) uses a static permittivity of 5.7 to 14.7 by axis.", "A limit is the Fermi level at which the first of these native defects costs nothing, and says nothing of whether a dopant dissolves or is shallow.", "The remaining notes are on the crystal's structure and ground state.", "The gap in r²SCAN+rVV10 is typically 20 to 30% too narrow, by our tests."], "values": {"host_band_gap_eV": 2.03, "p_type_limit_above_valence_band_eV": 0.7, "n_type_limit_below_conduction_band_eV": -0.27, "growth_for_these_limits": "the best for each doping"}, "structure": {"cell": {"a": 6.492, "c": 19.977}, "sites": [["Sc", "6c", 0, 0, 0.1664], ["Si", "6c", 0, 0, 0.4437], ["Se", "18f", -0.0004, 0.34, 0.5857]], "relaxed_in": "r²SCAN+rVV10", "starting_structure": "a guess, made by putting other elements into another crystal's structure, and relaxing or resizing it with learned potentials"}, "ground_state": {"method": "r²SCAN+rVV10", "program": "our DFT code", "energy_above_hull_meV_per_atom": 0, "magnetic_order": "none"}, "notes_on_the_results": {"notes": ["Aligned by the mean electrostatic potential, HSE06's valence-band top lies 0.28 eV below r²SCAN+rVV10's, and its conduction-band bottom 0.29 eV above r²SCAN+rVV10's, whose gap is 1.47 eV with the supercell's settings. The chemical potentials are bounded by the crystal's competing phases, calculated in our DFT code with r²SCAN+rVV10 at 0 K. Any lower form of its own formula is ignored.", "p-type limit: 0.70 eV, counted from the valence-band top into the gap. With the Fermi level there, interstitial Sc (3+) costs nothing. This is in the growth that favours p-type doping most, with chemical potentials, counted from the elements at 0 K, of −3.82 eV for Sc, −0.02 eV for Si and −0.74 eV for Se, in equilibrium with solid Sc₂Se₃ from the Materials Project and solid SiSe₂ (structure by analogy). The limit depends on how stable solid SiSe₂ really is, for which only a predicted structure was used.", "In that growth, with the Fermi level at the valence-band top, the formation energies, in the order in which the donors would pin it, are −2.10 eV for interstitial Sc (3+), −0.50 eV for interstitial Sc (2+, spin 1/2), −0.37 eV for interstitial Si (2+), −0.17 eV for Si on Sc (+), −0.47 eV for interstitial Si (3+, spin 1/2), −0.32 eV for interstitial Si (4+), 0.80 eV for Sc on Se (4+, spin 1/2), 0.65 eV for Sc on Se (3+), 0.89 eV for Si on Se (4+), 0.26 eV for Sc on Si (+), 1.50 eV for Sc on Se (5+), 0.60 eV for the Se vacancy (2+), 1.17 eV for Si on Se (3+, spin 1/2), 1.67 eV for interstitial Se (4+), 1.71 eV for interstitial Se (3+, spin 1/2), 1.59 eV for Si on Se (2+), 1.80 eV for Sc on Se (2+, spin 1/2), 1.83 eV for Se on Si (2+), 1.85 eV for interstitial Se (2+), 6.98 eV for the Si₂Se₆ vacancy (5+, spin 1/2), 1.93 eV for Se on Sc (+), 7.79 eV for the Si₂Se₆ vacancy (4+), 1.99 eV for Se on Si (+, spin 1/2), 2.28 eV for interstitial Se (+, spin 1/2) and 3.87 eV for Sc on Se (+). Where a defect costs more at a greater charge, by these energies it never takes that charge with the Fermi level in the gap. Interstitial Sc (3+) has 6 Se at 2.71 Å.", "n-type limit: −0.27 eV, counted from the conduction-band bottom into the gap, and so inside the band. Only with the Fermi level there would the Sc vacancy (3−) cost nothing. By HSE06's edges that is too near the edge to tell whether n-type doping is hindered. This is in the growth that favours n-type doping most, with chemical potentials, counted from the elements at 0 K, of −3.80 eV for Sc, 0.00 eV for Si and −0.76 eV for Se, in equilibrium with elemental Si and solid Sc₂Se₃ from the Materials Project.", "In that growth, with the Fermi level at the conduction-band bottom, the formation energies, in the order in which the acceptors would pin it, are 0.80 eV for the Sc vacancy (3−), 0.59 eV for the Si vacancy (2−), 2.19 eV for Se on Sc (3−), 1.69 eV for the Sc vacancy (2−, spin 1/2), 0.92 eV for Si on Sc (−), 2.02 eV for Se on Si (2−), 2.38 eV for Se on Sc (2−, spin 1/2), 1.32 eV for Sc on Si (−), 2.89 eV for Si on Se (2−), 3.41 eV for interstitial Se (2−), 3.50 eV for interstitial Si (2−), 2.36 eV for Se on Si (−, spin 1/2), 2.70 eV for Se on Sc (−), 2.73 eV for Si on Se (−, spin 1/2), 3.46 eV for interstitial Si (−, spin 1/2) and 5.71 eV for Sc on Se (−). Where a defect costs more at a greater charge, by these energies it never takes that charge with the Fermi level in the gap. Around the Sc vacancy (3−), its 6 nearest Se (at first 2.74 Å away) move about 0.1 Å outwards.", "The Si vacancy (2+), the Si vacancy (+), the Se vacancy (4+), the Se vacancy (3+), Sc on Si (3+), Sc on Si (2+), Si on Sc (3+), Si on Sc (2+), Si on Se (6+), Si on Se (5+), Se on Sc (3+), Se on Sc (2+), Se on Si (4+), Se on Si (3+) and the Si vacancy (−) are left out, since each doesn't hold that charge here, and takes electrons from the valence band or from distant atoms. The Si₂Se₆ vacancy (2+), the Si vacancy (4−), the Si vacancy (3−), the Se vacancy (2−), the Se vacancy (−), the Si₂Se₆ vacancy (2−), the Si₂Se₆ vacancy (−), interstitial Si (4−), interstitial Si (3−), interstitial Se (4−), interstitial Se (−), interstitial Se (3−), Sc on Si (3−), Sc on Si (2−), Sc on Se (3−), Sc on Se (2−), Si on Sc (3−), Si on Sc (2−), Si on Se (4−), Si on Se (3−), Se on Sc (5−), Se on Sc (4−), Se on Si (4−) and Se on Si (3−) are left out, since each doesn't hold that charge here, and gives electrons to the conduction band or to distant atoms. Whether a defect holds a charge was tested only in PBEsol or r²SCAN, so a state that is left out might be held with the Fermi level between r²SCAN's band edge and HSE06's. The n-type limit lies beyond r²SCAN's own band edge, so such a state could pin the Fermi level sooner. A hole or an electron in a wide orbital that is made of a band's own states is taken to move with that band's edge from r²SCAN to HSE06. The formation energies above include that change, which is 0.29 eV for interstitial Sc (2+, spin 1/2), 0.58 eV for Sc on Se (+), 0.28 eV for Si on Se (3+, spin 1/2), 0.28 eV for the Sc vacancy (2−, spin 1/2) and 0.58 eV for Sc on Se (−)."]}, "run_times": {"this_property": ["Our DFT code, r²SCAN single point, 2 runs (10 atoms): 7 s (50 k-points) and 13 s (196 k-points) on 4 vCPUs (AMD EPYC).", "Our DFT code, r²SCAN single point with band energies, 4 runs (10 atoms): from 7 s (98 k-points, bands at 4 k-points) to 16 s (50 k-points, bands at 65 k-points) on 4 vCPUs (AMD EPYC), summing to 48 s.", "Our DFT code, HSE06 single point with band energies (10 atoms, 81 k-points, bands at 3 k-points): 13 min on 16 vCPUs (AMD EPYC).", "Our DFT code, r²SCAN DFPT Γ-point phonons, permittivity and Born charges with their ground state (10 atoms, 81 k-points, further k-points of its own for the field's response): 57 s on 16 vCPUs (AMD EPYC).", "pydefect, finite-size charge corrections, 189 runs: 2 to 5 s each on 4 vCPUs, summing to 9.8 min.", "Its runs, timed or not, include those on the perfect crystal, and any on an element, but not those behind its hull of competing phases."]}}